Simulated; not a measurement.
{"formula": "BiInSe3", "space_group": "R3m", "property": "point defect", "of": {"defect": "Sn on Bi's site"}, "method": {"name": "r²SCAN+rVV10 supercell at one k-point, searched from several starting structures in PBEsol, corrected for its size, and set against HSE06's band edges", "program": "VASP 6.6.1, with our DFT code for the band edges and the permittivity, and pydefect 0.10.1 for the correction", "known_error": "Twenty donors' levels were 0.15 eV from measured ones on average, but the seven deeper than 0.1 eV were 0.4 off and the worst 1.4; formation energies were 0.5 eV off for Schottky and Frenkel pairs, nearly all in halides, and a like calculation of neutral oxygen vacancies was 0.8 eV off."}, "notes": ["Charges from +1 to −1 were calculated, in a supercell of 50 atoms whose images lie 10.7 Å apart. There, at one mean-value k-point, away from Γ, VASP relaxed seven defect structures with PBEsol, and then, with r²SCAN+rVV10, the best at each charge that the defect held. A relaxation stops, often at its first step in the second functional, once it is predicted to gain under 4 meV more in the first or 8 meV in the second, and that gain is counted. One that runs out of steps may have up to 50 meV left. The size correction (after Kumagai and Oba) uses a static permittivity of 13 to 53 by axis.", "Only the nearest neighbours are listed, so longer bonds may be left out.", "The remaining notes are on the crystal's structure and ground state.", "The ground state's two gaps alone don't show whether spin–orbit coupling has inverted the bands.", "Without spin–orbit coupling, the gap in r²SCAN+rVV10 of a compound of Pb, Bi or Po can be far wider than the real one, as it is in PbTe and Bi₂Te₃.", "With spin–orbit coupling a gap in r²SCAN+rVV10 is usually too narrow, unless the bands are inverted, so it needn't be nearer the real one than the gap without."], "caution": "Some of these results are doubtful; see the notes after them.", "structure": {"cell": {"a": 4.046, "c": 28.743}, "sites": [["Bi", "3a", 0, 0, 0], ["In", "3a", 0, 0, 0.2021], ["Se", "3a", 0, 0, 0.3886], ["Se", "3a", 0, 0, 0.5968], ["Se", "3a", 0, 0, 0.8232]], "relaxed_in": "r²SCAN+rVV10", "starting_structure": "a calculated one from the Materials Project"}, "values": {"host_band_gap_eV": 1.22, "stable_charges": null, "transition_levels": [{"charges": "0/-1", "above_valence_band_eV": null, "below_conduction_band_eV": null}], "formation_energy_with_fermi_level_at_valence_band_top_eV": {"0": null, "-1": 0.76}, "formation_energy_with_fermi_level_in_mid_gap_eV": 0.15, "growth_for_these_energies": {"favours_the_defect": "most", "chemical_potentials_from_elements_at_0_K_eV": {"Sn": -0.58, "Bi": -0.54}, "in_equilibrium_with": ["solid In₂Se₃ (structure by analogy)", "solid SnSe₂ from the Materials Project", "solid SnSe from the Materials Project"]}, "unpaired_electrons": {"0": 1, "-1": 0}}, "ground_state": {"method": "r²SCAN+rVV10", "program": "our DFT code", "energy_above_hull_meV_per_atom": 4, "magnetic_order": "none"}, "notes_on_the_results": {"notes": ["Aligned by the mean electrostatic potential, HSE06's valence-band top lies 0.16 eV below r²SCAN+rVV10's, and its conduction-band bottom 0.03 eV above r²SCAN+rVV10's, whose gap is 1.03 eV with the supercell's settings. These values leave out spin–orbit coupling, which narrows the ground state's gap by 0.51 eV. Unless it is said below, a deep level stays put while those edges move, so its depth changes by that edge's shift.", "At a charge of −1, it has 6 Se at 2.79 to 3.08 Å, where Bi had 6 Se at 2.82 to 3.08 Å. At a charge of +1, it has 6 Se at 2.70 to 2.82 Å, where Bi had 6 Se at 2.82 to 3.08 Å.", "These energies put the crystal 4 meV per atom above its competing phases of other formulas, which is within the functional's error, so it is taken as level with them, which narrows the chemical potentials' range or fixes them.", "The following capture's numbers are only for information, and aren't settled, since the energy of one of its two charges isn't. At a charge of 0 the defect can capture an electron from the conduction-band bottom, which frees 0.90 eV. The atoms then move, by 2.2 amu^½ Å in mass-weighted distance, and give 0.25 eV to phonons, so the emission peaks at 0.64 eV. Of that relaxation, 0.09 eV is the correction for the cell's size, mostly for the ions' polarisation beyond it. The motion and its forces are only those within the cell. By the forces that set off that motion, the phonons' mean energy is 17 meV, and so the Huang–Rhys factor is 15. That makes the band 0.15 eV wide at half its height in the cold, and 0.27 eV at 300 K. The two states' parabolas cross 0.41 eV up, which is the classical barrier to capture without light. Any error in HSE06's gap passes into these energies. This capture is at the level (0/−1), 0.32 eV above the valence-band top and 0.90 eV below the conduction-band bottom. That isn't among the levels above, since the state at a charge of 0 misses being stable by 0.22 eV where it comes nearest. In that state, with one unpaired electron and 33% of the atoms' spin on one Sn and one Se, it has 6 Se at 2.73 to 3.01 Å, where Bi had 6 Se at 2.82 to 3.08 Å.", "The charge 0 misses being stable by 0.22 eV. But its hole is taken to move with the valence-band top from r²SCAN to HSE06, which adds 0.15 eV, while those at +1 aren't, in much the same structure. So it may be stable, and its energy and levels aren't settled. Whether a charge more positive than 0 is stable isn't known, since that turns on an energy that this method can't give.", "These numbers aren't settled, and are only for information. The charges that came out stable are +1 and −1. With the Fermi level at the valence-band top, the formation energy came out at −0.34 eV at a charge of +1 and 0.43 eV at 0. Counted from the valence-band top, the runs put the level (+1/−1) at 0.55 eV.", "With the Fermi level less than 0.46 eV below the conduction-band bottom its energy is below zero, so it would form until it had pushed the Fermi level back."]}, "run_times": {"this_property": ["Our DFT code, r²SCAN single point, 2 runs (5 atoms): 8 s (100 k-points) and 16 s (392 k-points) on 4 vCPUs (AMD EPYC).", "Our DFT code, r²SCAN single point with band energies, 3 runs (5 atoms): from 7 s (144 k-points, bands at 4 k-points) to 13 s (100 k-points, bands at 33 k-points) on 4 vCPUs (AMD EPYC), summing to 32 s.", "Our DFT code, HSE06 single point with band energies (5 atoms, 121 k-points, bands at 7 k-points): 2.3 min on 16 vCPUs (AMD EPYC).", "Our DFT code, r²SCAN DFPT Γ-point phonons, permittivity and Born charges with their ground state (5 atoms, 200 k-points, further k-points of its own for the field's response): 36 s on 16 vCPUs (AMD EPYC).", "pydefect, finite-size charge corrections, 8 runs: 1 to 2 s each on 4 vCPUs (AMD EPYC), summing to 15 s.", "Its runs, timed or not, include those on the perfect crystal, and any on an element, but not those behind its hull of competing phases."]}}